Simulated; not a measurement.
{"formula": "In2Sn2Te5", "space_group": "C2/m", "property": "relaxed structure and formation energy", "method": {"name": "r²SCAN+rVV10", "program": "dft"}, "notes": ["A learned potential took the relaxation's first steps, and DFT finished it. No distortion of lower symmetry was looked for, except any that an order of spins or orbitals brings, so the crystal may be unstable against one.", "The values with spin–orbit coupling rest on a further run, with no atom moved. All the others leave it out.", "The hull is built from a list of measured and predicted phases of these elements, in the same method. Most of those were relaxed by a learned potential and then loosely by DFT, which in a few left the potential's cell as it was.", "A label such as Te1 counts that element's sites, in the structure's order.", "The formation energy is relative to fcc In, grey Sn and trigonal Te.", "Our list of phases has no other structure of this formula, so none was compared."], "caution": "Some of these results are doubtful; see the notes after them.", "values": {"formation_energy_eV_per_atom": -0.261, "energy_above_hull_meV_per_atom": 98, "cohesive_energy_eV_per_atom": 3.01, "band_gap_eV": 0.14, "gap_is_direct": false, "least_direct_gap_eV": 0.16, "density_g_per_cm3": 5.68, "volume_Å3_per_atom": 35.9, "magnetic_order": "none", "formation_energy_with_spin_orbit_eV_per_atom": -0.254, "band_gap_with_spin_orbit_eV": 0.11, "least_direct_gap_with_spin_orbit_eV": 0.14, "dimensions_of_bonding": 3, "is_polar": false, "nearest_neighbours_Å": {"In–Te": 2.74, "Sn–Te": 2.99}, "neighbours": {"In": "4 Te (1 at 2.74, 1 at 2.86 and 2 at 2.89 Å) [InTe₄, with angles of 98, 100, 109 and 137°]", "Sn": "6 Te at 2.99 to 3.40 Å [SnTe₆ octahedron, uneven bonds, angles 80 to 99°]", "Te1": "4 Sn at 3.06 Å", "Te2": "1 In at 2.74 Å and 3 Sn (1 at 2.99 and 2 at 3.18 Å)", "Te3": "3 In (1 at 2.86 and 2 at 2.89 Å) and 1 Sn at 3.40 Å"}, "shortest_distances_of_other_pairs_Å": {"In–In": 3.76}, "lowest_mixture_of_other_formulas": [{"formula": "In2Te3", "space_group": "Cc", "share_of_atoms": 0.556, "formation_energy_eV_per_atom": -0.42, "structure_is_from": "our own calculations"}, {"formula": "SnTe", "space_group": "Fm-3m", "share_of_atoms": 0.444, "formation_energy_eV_per_atom": -0.283, "structure_is_from": "the Materials Project"}], "energy_above_that_mixture_meV_per_atom": 98}, "structure": {"cell": {"a": 15.241, "b": 4.433, "c": 11.533, "beta": 123.96}, "sites": [["In", "4i", 0.217, 0, 0.6023], ["Sn", "4i", 0.4007, 0, 0.0739], ["Te", "2a", 0, 0, 0], ["Te", "4i", 0.1829, 0, 0.812], ["Te", "4i", 0.3965, 0, 0.5833]], "relaxed_in": "r²SCAN+rVV10", "before_relaxation": {"source": "a calculated one from the Alexandria database", "space_group": "C2/m", "cell": {"a": 15.642, "b": 4.517, "c": 11.542, "beta": 122.24}, "sites": [["In", "4i", 0.2082, 0, 0.5947], ["Sn", "4i", 0.4026, 0, 0.075], ["Te", "2a", 0, 0, 0], ["Te", "4i", 0.1895, 0, 0.8201], ["Te", "4i", 0.3919, 0, 0.5896]]}}, "notes_on_the_results": {"notes": ["With a gap as narrow as this crystal's, r²SCAN+rVV10 can put the wrong valley lowest, as it does in Ge.", "Through its 4 Te, In shares edges with 2 In, and corners with 2 In (In–Te–In 100°) and 6 Sn. Through its 6 Te, Sn shares edges with 5 Sn, and corners with 6 In and 2 Sn (Sn–Te–Sn 180°).", "No moments survive from a start with parallel spins.", "The band gap is indirect, from the zone-boundary point k = (1, 0, 0) to the zone-boundary point k = (0.5, 0.5, −0.5). The least direct gap lies at the zone-boundary point k = (1, 0, 0). Here k is in the reciprocal axes of the conventional cell.", "Spin–orbit coupling changes the gap by at most a third, and on average narrows the direct gaps by under a third of the least one, so the bands are taken not to be inverted by it.", "In r²SCAN+rVV10, a gap as narrow as this crystal's is often half the real one, or less."], "on_the_method": {"known_error": "On compounds with a large volume per atom in our tests, it missed measured formation enthalpies by 0.06 eV per atom and volumes by 1.7% on average. Its competing phases and elements may have used any of our builds. Put on one zero, their energies agreed within 0.13 meV per atom in nine of ten, but about one magnetic run in fifty ended in another state."}}, "run_times": {"relaxation_and_ground_state": ["The learned potential PET-MAD, first guess at the structure, which DFT may not use (9 atoms): 12 s on 4 vCPUs (AMD EPYC).", "r²SCAN+rVV10 single point, 4 runs (9 atoms): from 7 s (48 k-points, light settings) to 18 s (30 k-points, spin-polarised) on 4 vCPUs (AMD EPYC), summing to 45 s.", "r²SCAN+rVV10 relaxation, 2 runs (9 atoms): 14 s (120 k-points, 4 steps) and 17 s (81 k-points, 9 steps) on 16 vCPUs (AMD EPYC).", "r²SCAN+rVV10 single point with band energies, 3 runs (9 atoms, 81 k-points): from 7 s (bands at 22 k-points) to 17 s (bands at 132 k-points) on 16 vCPUs (AMD EPYC), summing to 34 s.", "r²SCAN+rVV10+SOC single point with band energies, 2 runs (9 atoms, 48 k-points): 14 s (bands at 11 k-points) and 17 s (with a search for the band edges over many further k-points) on 16 vCPUs (AMD EPYC).", "Together these used 29 vCPU-minutes."]}}